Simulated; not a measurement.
{"series": "recombinative desorption, as the crystal changes (reaction: H* + H* → H₂(g); face: (001)-2×1; cover of the other sites: none; site: neighbouring atoms of two dimers in one row)", "what_changes": "the crystal", "about": "These values are gathered from the members' own records, and the series may have further members that aren't given here. A pair of members is compared in the methods that have both. The methods disagree on it if two put it in opposite orders, each by more than any stated margin, and it's otherwise too close to tell if one is within that margin. Signs are counted likewise. A percentage is null where the mean size is within the margin. Agreement between methods doesn't show that they're right.", "quantities": [{"quantity": "the barrier from the lowest earlier minimum on the surface to the saddle, in eV", "methods_and_checks": ["Plane-wave PAW DFT on slabs in the DFT code, with no zero-point terms. A learned potential proposed the structures, r²SCAN+rVV10 converged them, and any other method is a single point on those. This sort of step missed our check against measurements. Against 6 measured barriers to the desorption of H₂ from Si, Ge and diamond, and of HCl and HBr from Ge, with zero-point terms added and the lowest of our mechanisms for each, r²SCAN+rVV10 was off by 0.33 eV on average (15% of their mean size), and too high in 4. On the same structures the error was 0.34 eV (15%) in HSE06-D3(BJ), 0.43 eV (19%) in rev-vdW-DF2, 0.49 eV (21%) in RPBE. Of 8 differences over 0.3 eV between those cases, r²SCAN+rVV10 had the right sign in 8, and was off by 0.63 eV (39%) on average. Most of the references rest on desorption peaks with an assumed prefactor, and are uncertain by about 15%. The largest misses, on diamond, are each for one mechanism. RPBE has no dispersion term, so can put a state that dispersion binds, as it does a large adsorbed molecule, far too high. The methods' agreement is therefore also counted without it."], "members": [{"member": "Ge, at neighbouring atoms of two dimers in one row (Ge–H and Ge–H)", "r²SCAN+rVV10": 1.53, "HSE06-D3(BJ)": 1.61, "rev-vdW-DF2": 1.26, "RPBE": 1.3}, {"member": "Si, at neighbouring atoms of two dimers in one row (Si–H and Si–H)", "note": "Its own record lists a doubt. In one of its states a bare dimer is flat, and the methods disagree on what that costs.", "r²SCAN+rVV10": 2.26, "HSE06-D3(BJ)": 2.23, "rev-vdW-DF2": 2.01, "RPBE": 2.06}, {"member": "Si₀.₂₅Ge₀.₇₅, at neighbouring atoms of two dimers in one row (Si–H and Si–H)", "r²SCAN+rVV10": 2.08, "HSE06-D3(BJ)": 2.02, "rev-vdW-DF2": 1.84, "RPBE": 1.87}, {"member": "Si₀.₅Ge₀.₅, at neighbouring atoms of two dimers in one row (Si–H and Si–H)", "r²SCAN+rVV10": 2.02, "HSE06-D3(BJ)": 1.95, "rev-vdW-DF2": 1.78, "RPBE": 1.79}, {"member": "Si₀.₇₅Ge₀.₂₅, at neighbouring atoms of two dimers in one row (Si–H and Si–H)", "r²SCAN+rVV10": 2.01, "HSE06-D3(BJ)": 1.94, "rev-vdW-DF2": 1.79, "RPBE": 1.8}], "agreement": {"margin": 0.03, "all methods but RPBE": {"on_each_member's_sign": {"agree": 5, "disagree": 0}, "on_each_pair's_order": {"agree": 9, "disagree": 0, "too_close_to_tell": 1}}, "all methods": {"on_each_member's_sign": {"agree": 5, "disagree": 0}, "on_each_pair's_order": {"agree": 9, "disagree": 0, "too_close_to_tell": 1}}, "HSE06-D3(BJ) against r²SCAN+rVV10": {"on_each_member's_sign": {"agree": 5, "disagree": 0}, "on_each_pair's_order": {"agree": 9, "disagree": 0, "too_close_to_tell": 1}, "mean_difference": -0.03, "mean_absolute_difference_as_percent_of_the_mean_size": 3.1, "mean_absolute_difference_in_changes_between_members_as_percent_of_their_mean_size": 22.2}, "rev-vdW-DF2 against r²SCAN+rVV10": {"on_each_member's_sign": {"agree": 5, "disagree": 0}, "on_each_pair's_order": {"agree": 9, "disagree": 0, "too_close_to_tell": 1}, "mean_difference": -0.244, "mean_absolute_difference_as_percent_of_the_mean_size": 12.3, "mean_absolute_difference_in_changes_between_members_as_percent_of_their_mean_size": 7.2}, "RPBE against r²SCAN+rVV10": {"on_each_member's_sign": {"agree": 5, "disagree": 0}, "on_each_pair's_order": {"agree": 9, "disagree": 0, "too_close_to_tell": 1}, "mean_difference": -0.216, "mean_absolute_difference_as_percent_of_the_mean_size": 10.9, "mean_absolute_difference_in_changes_between_members_as_percent_of_their_mean_size": 5.2}}}, {"quantity": "the largest rise on the whole way from the reactants to the products, any desorption included, in eV", "methods_and_checks": ["Plane-wave PAW DFT on slabs in the DFT code, with no zero-point terms. A learned potential proposed the structures, r²SCAN+rVV10 converged them, and any other method is a single point on those. This sort of step missed our check against measurements. Against 6 measured barriers to the desorption of H₂ from Si, Ge and diamond, and of HCl and HBr from Ge, with zero-point terms added and the lowest of our mechanisms for each, r²SCAN+rVV10 was off by 0.33 eV on average (15% of their mean size), and too high in 4. On the same structures the error was 0.34 eV (15%) in HSE06-D3(BJ), 0.43 eV (19%) in rev-vdW-DF2, 0.49 eV (21%) in RPBE. Of 8 differences over 0.3 eV between those cases, r²SCAN+rVV10 had the right sign in 8, and was off by 0.63 eV (39%) on average. Most of the references rest on desorption peaks with an assumed prefactor, and are uncertain by about 15%. The largest misses, on diamond, are each for one mechanism. RPBE has no dispersion term, so can put a state that dispersion binds, as it does a large adsorbed molecule, far too high. The methods' agreement is therefore also counted without it."], "members": [{"member": "Ge, at neighbouring atoms of two dimers in one row (Ge–H and Ge–H)", "r²SCAN+rVV10": 1.53, "HSE06-D3(BJ)": 1.61, "rev-vdW-DF2": 1.26, "RPBE": 1.3}, {"member": "Si, at neighbouring atoms of two dimers in one row (Si–H and Si–H)", "note": "Its own record lists a doubt. In one of its states a bare dimer is flat, and the methods disagree on what that costs.", "r²SCAN+rVV10": 2.26, "HSE06-D3(BJ)": 2.23, "rev-vdW-DF2": 2.01, "RPBE": 2.06}, {"member": "Si₀.₂₅Ge₀.₇₅, at neighbouring atoms of two dimers in one row (Si–H and Si–H)", "r²SCAN+rVV10": 2.08, "HSE06-D3(BJ)": 2.02, "rev-vdW-DF2": 1.84, "RPBE": 1.87}, {"member": "Si₀.₅Ge₀.₅, at neighbouring atoms of two dimers in one row (Si–H and Si–H)", "r²SCAN+rVV10": 2.02, "HSE06-D3(BJ)": 1.95, "rev-vdW-DF2": 1.78, "RPBE": 1.79}, {"member": "Si₀.₇₅Ge₀.₂₅, at neighbouring atoms of two dimers in one row (Si–H and Si–H)", "r²SCAN+rVV10": 2.01, "HSE06-D3(BJ)": 1.94, "rev-vdW-DF2": 1.79, "RPBE": 1.8}], "agreement": {"margin": 0.03, "all methods but RPBE": {"on_each_member's_sign": {"agree": 5, "disagree": 0}, "on_each_pair's_order": {"agree": 9, "disagree": 0, "too_close_to_tell": 1}}, "all methods": {"on_each_member's_sign": {"agree": 5, "disagree": 0}, "on_each_pair's_order": {"agree": 9, "disagree": 0, "too_close_to_tell": 1}}, "HSE06-D3(BJ) against r²SCAN+rVV10": {"on_each_member's_sign": {"agree": 5, "disagree": 0}, "on_each_pair's_order": {"agree": 9, "disagree": 0, "too_close_to_tell": 1}, "mean_difference": -0.03, "mean_absolute_difference_as_percent_of_the_mean_size": 3.1, "mean_absolute_difference_in_changes_between_members_as_percent_of_their_mean_size": 22.2}, "rev-vdW-DF2 against r²SCAN+rVV10": {"on_each_member's_sign": {"agree": 5, "disagree": 0}, "on_each_pair's_order": {"agree": 9, "disagree": 0, "too_close_to_tell": 1}, "mean_difference": -0.244, "mean_absolute_difference_as_percent_of_the_mean_size": 12.3, "mean_absolute_difference_in_changes_between_members_as_percent_of_their_mean_size": 7.2}, "RPBE against r²SCAN+rVV10": {"on_each_member's_sign": {"agree": 5, "disagree": 0}, "on_each_pair's_order": {"agree": 9, "disagree": 0, "too_close_to_tell": 1}, "mean_difference": -0.216, "mean_absolute_difference_as_percent_of_the_mean_size": 10.9, "mean_absolute_difference_in_changes_between_members_as_percent_of_their_mean_size": 5.2}}}, {"quantity": "the reaction energy, in eV", "methods_and_checks": ["Plane-wave PAW DFT on slabs in the DFT code, with no zero-point terms. A learned potential proposed the structures, r²SCAN+rVV10 converged them, and any other method is a single point on those. This sort of step missed our check against measurements. Against 6 measured barriers to the desorption of H₂ from Si, Ge and diamond, and of HCl and HBr from Ge, with zero-point terms added and the lowest of our mechanisms for each, r²SCAN+rVV10 was off by 0.33 eV on average (15% of their mean size), and too high in 4. On the same structures the error was 0.34 eV (15%) in HSE06-D3(BJ), 0.43 eV (19%) in rev-vdW-DF2, 0.49 eV (21%) in RPBE. Of 8 differences over 0.3 eV between those cases, r²SCAN+rVV10 had the right sign in 8, and was off by 0.63 eV (39%) on average. Most of the references rest on desorption peaks with an assumed prefactor, and are uncertain by about 15%. The largest misses, on diamond, are each for one mechanism. RPBE has no dispersion term, so can put a state that dispersion binds, as it does a large adsorbed molecule, far too high. The methods' agreement is therefore also counted without it."], "members": [{"member": "Ge, at neighbouring atoms of two dimers in one row (Ge–H and Ge–H)", "r²SCAN+rVV10": 1.01, "HSE06-D3(BJ)": 0.96, "rev-vdW-DF2": 0.63, "RPBE": 0.47}, {"member": "Si, at neighbouring atoms of two dimers in one row (Si–H and Si–H)", "note": "Its own record lists a doubt. In one of its states a bare dimer is flat, and the methods disagree on what that costs.", "r²SCAN+rVV10": 1.97, "HSE06-D3(BJ)": 1.86, "rev-vdW-DF2": 1.51, "RPBE": 1.38}, {"member": "Si₀.₂₅Ge₀.₇₅, at neighbouring atoms of two dimers in one row (Si–H and Si–H)", "r²SCAN+rVV10": 1.81, "HSE06-D3(BJ)": 1.72, "rev-vdW-DF2": 1.51, "RPBE": 1.36}, {"member": "Si₀.₅Ge₀.₅, at neighbouring atoms of two dimers in one row (Si–H and Si–H)", "r²SCAN+rVV10": 1.85, "HSE06-D3(BJ)": 1.76, "rev-vdW-DF2": 1.57, "RPBE": 1.4}, {"member": "Si₀.₇₅Ge₀.₂₅, at neighbouring atoms of two dimers in one row (Si–H and Si–H)", "r²SCAN+rVV10": 1.81, "HSE06-D3(BJ)": 1.71, "rev-vdW-DF2": 1.54, "RPBE": 1.39}], "agreement": {"margin": 0.03, "all methods but RPBE": {"on_each_member's_sign": {"agree": 5, "disagree": 0}, "on_each_pair's_order": {"agree": 5, "disagree": 1, "too_close_to_tell": 4}}, "all methods": {"on_each_member's_sign": {"agree": 5, "disagree": 0}, "on_each_pair's_order": {"agree": 5, "disagree": 1, "too_close_to_tell": 4}}, "HSE06-D3(BJ) against r²SCAN+rVV10": {"on_each_member's_sign": {"agree": 5, "disagree": 0}, "on_each_pair's_order": {"agree": 9, "disagree": 0, "too_close_to_tell": 1}, "mean_difference": -0.088, "mean_absolute_difference_as_percent_of_the_mean_size": 5.2, "mean_absolute_difference_in_changes_between_members_as_percent_of_their_mean_size": 6.6}, "rev-vdW-DF2 against r²SCAN+rVV10": {"on_each_member's_sign": {"agree": 5, "disagree": 0}, "on_each_pair's_order": {"agree": 5, "disagree": 1, "too_close_to_tell": 4}, "mean_difference": -0.338, "mean_absolute_difference_as_percent_of_the_mean_size": 20.0, "mean_absolute_difference_in_changes_between_members_as_percent_of_their_mean_size": 24.5}, "RPBE against r²SCAN+rVV10": {"on_each_member's_sign": {"agree": 5, "disagree": 0}, "on_each_pair's_order": {"agree": 5, "disagree": 0, "too_close_to_tell": 5}, "mean_difference": -0.49, "mean_absolute_difference_as_percent_of_the_mean_size": 29.0, "mean_absolute_difference_in_changes_between_members_as_percent_of_their_mean_size": 21.9}}}]}